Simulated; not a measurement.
{"formula": "SrCa2PbCl8", "space_group": "P2/m", "property": "refractive index and optical absorption", "method": {"name": "r²SCAN+rVV10 by independent particles, moved to HSE06's gap, without excitons, local fields, phonons or spin–orbit coupling", "program": "dft", "known_error": "In our tests on 54 crystals with direct gaps over 1.2 eV, it missed the refractive index measured below the gap by 3% on average, while Abbe numbers were about a quarter too high, and absorption near the edge was often only half the measured."}, "notes": ["If p, d or f levels of Pb form a band edge, spin–orbit coupling mixes them, which can shrink the spread between polarisations.", "The onsets share the error of HSE06's gap. In our tests on ten halides of Tl or Pb, HSE06 without spin–orbit coupling missed the measured gap by 0.3 eV on average, either way.", "In our tests on five halides of Tl or Pb, HSE06's gap with the coupling was 0.4 to 1.0 eV narrower than the measured one.", "Coordinates of k are in the reciprocal axes of the conventional cell.", "The remaining notes are on the crystal's structure and ground state.", "Without spin–orbit coupling, the gap in r²SCAN+rVV10 of a halide of Tl or Pb is typically about 10% too narrow.", "With spin–orbit coupling a gap in r²SCAN+rVV10 is usually too narrow, so it needn't be nearer the real one than the gap without."], "caution": "Some of these results are doubtful; see the notes after them.", "structure": {"cell": {"a": 6.342, "b": 8.51, "c": 6.564, "beta": 90.19}, "sites": [["Sr", "1a", 0, 0, 0], ["Ca", "2l", 0.5, 0.2501, 0.5], ["Pb", "1b", 0, 0.5, 0], ["Cl", "2m", 0.2678, 0, 0.6449], ["Cl", "2n", 0.2666, 0.5, 0.6432], ["Cl", "4o", 0.2551, 0.2494, 0.1589]], "relaxed_in": "r²SCAN+rVV10", "starting_structure": "a calculated one from the Alexandria database"}, "values": {"refractive_index_at_long_wavelengths": 1.76, "electronic_permittivity": 3.09, "refractive_index_at_589_nm": 1.79, "refractive_index_at_589_nm_by_polarisation": {"at 17° from c": 1.78, "at 17° from a": 1.78, "along b": 1.81}, "birefringence_at_long_wavelengths": 0.031, "birefringence_at_589_nm": 0.032, "abbe_number": 32, "onset_of_direct_absorption_at_1_per_μm_eV": 5.53, "onset_above_band_gap_eV": 0.14, "onset_of_direct_absorption_at_10_per_μm_eV": 5.59, "direct_absorption_at_589_nm_per_μm": 0, "efficiency_of_an_ideal_solar_cell_0.5_μm_thick_by_direct_absorption_percent": 0.0}, "ground_state": {"method": "r²SCAN+rVV10", "program": "dft", "energy_above_hull_meV_per_atom": 48, "magnetic_order": "none"}, "notes_on_the_results": {"notes": ["Every transition is moved up by 0.62 eV, which makes the least direct gap 5.53 eV, as in HSE06. The band gap in HSE06 is 5.38 eV, and without phonons nothing is absorbed between the two.", "The transition across r²SCAN+rVV10's least direct gap, at the zone-boundary point k = (0.5, 0.5, 0), is allowed: its Kane energy 2|p|²/m is 2.28 eV, as a mean over polarisations.", "Some polarisation reaches 1 per μm at 5.53 eV, and at 5.66 eV all of them do, a spread of 0.13 eV. The first polarisation lies at 24° from c and the last along b, 90° apart.", "Up to 13 eV, the mean ε₂, smoothed by 0.1 eV, has 5 peaks, of which the lowest in energy and the most prominent are 3.2 at 6.1 eV, 4.2 at 7.3 eV, 3.1 at 9.9 eV and 3.3 at 12.5 eV.", "Spin–orbit coupling, which is left out, narrows the least direct gap by 0.94 eV, and may move the onsets by as much."]}, "run_times": {"this_property": ["HSE06 single point with band energies (12 atoms, 16 k-points, bands at 5 k-points): 12 s on 16 vCPUs (Intel Xeon).", "r²SCAN+rVV10 single point with independent-particle optics (12 atoms, 54 k-points, 128 bands, k·p interpolation between the k-points): 3.1 min on 4 vCPUs (Intel Xeon).", "r²SCAN+rVV10 single point with independent-particle optics (12 atoms, 54 k-points, 1 k-point for the optics, 50 empty bands): 61 s on 4 vCPUs (Intel Xeon).", "Together these used 20 vCPU-minutes."]}}